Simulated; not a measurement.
{"formula": "RbV3O8", "space_group": "P2_1/m", "property": "effective masses", "method": {"name": "r²SCAN without spin–orbit coupling or phonons, as the bare bands' conductivity masses, averaged over each edge's carriers at 300 K", "program": "The DFT code and BoltzTraP2 26.3.1"}, "notes": ["A carrier's mass is the harmonic mean over directions.", "The distance to the next band is the least at one k-point, among the states within 0.1 eV of the edge.", "Values are capped at 50 mₑ. A heavier mass is only rough, and the interpolation's noise can make it far too light.", "Coordinates of k are in the reciprocal axes of the conventional cell.", "The remaining notes are on the crystal's structure and ground state.", "In our tests on thirteen oxides of pentavalent V, the gap in r²SCAN was from 13% narrower than the measured one to 30% wider, and more often wider."], "caution": "Some of these results are doubtful; see the notes after them.", "values": {"electron_mass_mₑ": 3.3, "electron_masses_by_direction_mₑ": {"along b": 1.9, "along a": 2.5, "normal to the ab plane": "over 50"}, "electron_density_of_states_mass_mₑ": 4.8, "effective_density_of_conduction_states_at_300_K_per_cm3": 2.6e+20, "conduction_bottom_at": "zone-boundary point k = (0.5, 0, −0.5)", "distance_to_the_next_conduction_band_eV": 0.32, "hole_mass_mₑ": 8.5, "hole_masses_by_direction_mₑ": {"along b": 5.7, "along a": 6.3, "normal to the ab plane": "over 50"}, "hole_density_of_states_mass_mₑ": 8.2, "effective_density_of_valence_states_at_300_K_per_cm3": 5.8e+20, "valence_top_at": "Γ", "distance_to_the_next_valence_band_eV": 0.0}, "structure": {"cell": {"a": 5.01, "b": 8.426, "c": 7.934, "beta": 97.01}, "sites": [["Rb", "2e", 0.0571, 0.25, 0.4391], ["V", "2e", 0.0768, 0.25, 0.9296], ["V", "4f", 0.4386, 0.5548, 0.1814], ["O", "2e", 0.4189, 0.25, 0.749], ["O", "2e", 0.8871, 0.25, 0.0759], ["O", "4f", 0.1138, 0.6006, 0.2237], ["O", "4f", 0.3186, 0.088, 0.9949], ["O", "4f", 0.435, 0.5627, 0.6729]], "relaxed_in": "r²SCAN", "starting_structure": "a calculated one from the Materials Project"}, "ground_state": {"method": "r²SCAN", "program": "dft", "energy_above_hull_meV_per_atom": 0, "magnetic_order": "none"}, "notes_on_the_results": {"notes": ["Electrons, whose edge lies at the zone-boundary point k = (0.5, 0, −0.5): 1.94 mₑ along b, 2.48 along a and 690 normal to the ab plane, with a harmonic mean of 3.26. Their density-of-states mass, with all bands and valleys, is 4.79 mₑ. At the edge's own wavevector, the next band lies 0.57 eV higher. Among the states within 0.1 eV of the edge, that vertical distance falls to about 0.32 eV.", "Holes, whose edge lies at Γ: 5.65 mₑ along b, 6.32 along a and 58 normal to the ab plane, with a harmonic mean of 8.51. Their density-of-states mass, with all bands and valleys, is 8.16 mₑ. At the edge's own wavevector, the next band lies 0.10 eV lower. Among the states within 0.1 eV of the edge, that vertical distance falls to zero.", "The remaining notes are on the crystal's structure and ground state.", "Learned potentials relaxed some other structures of this formula and put them higher, and DFT didn't calculate them, so one may still be lower."], "on_the_method": {"known_error": "We have no test on bands as narrow as its electrons' and holes', whose masses depend strongly on the functional, and whose real carriers often hop as small polarons."}}, "run_times": {"this_property": ["r²SCAN single point with band energies, 5 runs (24 atoms, 36 k-points): from 10 s (bands at 58 k-points) to 37 s (bands at 320 k-points) on 16 vCPUs (AMD EPYC), summing to 2.2 min.", "r²SCAN single point with band energies (24 atoms, 36 k-points, bands at 1 k-point): 14 s on 4 vCPUs (AMD EPYC).", "BoltzTraP2, band interpolation and Boltzmann transport (24 atoms, 7 bands, 563 irreducible k-points): 6 s on 4 vCPUs (AMD EPYC).", "Together these used 37 vCPU-minutes."]}}